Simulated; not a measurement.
{"material": "Im-3m V(100) on P4/mmm BaNb₄O₆(001)", "family": "joints between two conductors", "design": {"substrate": "BaNb4O6", "film": "V", "fit": 1}, "method": "One abrupt interface between two stoichiometric slabs in vacuum, at 0 K, with the film strained to the substrate. Indices are on the axes of each space group's standard setting. Each crystal was relaxed beforehand in r²SCAN+rVV10 in VASP. The learned potential PET-MAD ranked its faces and endings, and with D3 chose the arrangement, and but for magnetic metals and some other magnets set the film's thinning and inner displacements and each slab's far face, which DFT holds as they are. r²SCAN+rVV10 in our DFT code (PAW, 480 eV, dipole correction) relaxed up to 6 Å on each side of the interface, and the same atoms of each slab alone, for up to three pairs of endings. The values are those of the pair with the highest work of separation less the cost of its two cuts, which is the potential's less what the bare slabs gain in DFT.", "check_against_measurements": {"summary": "The works were compared with published values for 30 pairs. The 6 pairs of solid elements, whose values rest on estimated surface energies, were 0.27 J/m² off (root mean square), but the 24 of a metal on a carbide, nitride or boride, mostly measured as liquid drops and then raised by 28% (the median by which the solid metals' calculated surface energies exceed their liquids' measured surface tensions), were 1.3 J/m² too high on average, and their differences hardly beat predicting none (1.15 against 1.26 J/m²). The work functions of 41 faces, nearly all of elements, were 0.31 eV off, and 0.11 eV too low on average. Works between other compounds, and the distance, are unchecked. About a fifth of the library was added after this comparison: most of its magnets, ordered alloys and semimetals, every crystal of over 24 atoms, and those with Pr, Nd or a noble gas.", "properties": {"work of separation": {"bar": "missed, with an error in a change of 1.18 J/m², against a bar of 0.45 and 1.44 for predicting no change", "least_change_taken_as_resolved": "1.45 J/m²"}, "contact potential": {"bar": "missed, with an error in a change of 0.41 eV, against a bar of 0.30 and 0.82 for predicting no change", "least_change_taken_as_resolved": "0.45 eV"}}}, "warnings": ["V is taken to have no magnetic order, and so has no spin here, whether or not r²SCAN would give it a moment.", "Nothing tests how far the two crystals would react in time, or whether this interface could be grown. Other faces, endings or oxygen contents can give very different values."], "substrate": {"formula": "BaNb4O6", "space_group": "P4/mmm", "lattice_lengths_A": [4.181, 4.181, 8.195], "face": "(001)", "cells_in_the_ending": 1, "outer_planes_before_relaxing": "NbO₂, Nb₂O at 2.1 Å", "on_the_relaxed_bare_face": "each element's outermost atom lies at a depth of 0.0 Å for O, 0.1 Å for Nb and 6.2 Å for Ba", "bare_work_function_eV": 3.14}, "film": {"formula": "V", "space_group": "Im-3m", "lattice_lengths_A": [2.979, 2.979, 2.979], "face": "(100)", "cells_in_the_ending": 1, "outer_planes_before_relaxing": "V, V at 1.5 Å, V at 3.0 Å", "note": "The lattice lengths are the unstrained crystal's, and the bare levels the strained film's.", "bare_work_function_eV": 3.87}, "fit": "2 cells of V(100) on 1 of BaNb₄O₆(001), with [011] along [100], in 17.5 Å² and 38 atoms; the film is strained by −0.8% and −0.8% in the plane and +0.9% along its normal", "values": {"work_of_separation_J_per_m2": 3.84, "shortest_distance_across_A": 1.95, "contact_potential_eV": 0.73}, "standard_errors": {}, "definitions": {"work_of_separation_J_per_m2": "The energy to part the interface into two relaxed slabs, with the film still strained.", "shortest_distance_across_A": "The shortest distance between an atom of the substrate and one of the film.", "contact_potential_eV": "The film's work function less the substrate's, on the bare faces that join."}, "search": ["the learned potential PET-MAD, with D3's dispersion, relaxed 32 placings of 2 pairs of endings, and has a work of separation of 3.94 J/m² for this one", "BaNb₄O₆ ends, before relaxing and in one cell of its face, in NbO₂, Nb₂O at 2.1 Å"], "other_endings": [], "bonding": "shortest distance across 1.95 Å (V–O, the film's atom first); contacts within 1.17 times their covalent radii and 0.7 Å of both atoms' shortest: V–O 11.4 per nm² at 1.95 Å, V–Nb 5.7 per nm² at 3.20 Å", "structure": {"cell_A": [[4.181, 0.0, 0.0], [0.0, 4.181, 0.0], [0.0, 0.0, 40.32]], "symbols": "Ba O O O Nb Nb Nb O Nb O O Ba O O O Nb Nb Nb O Nb O O V V V V V V V V V V V V V V V V", "substrate_atoms": 22, "positions_from_the_learned_potential_A": [[0.0, 0.0, 6.98], [2.09, 2.09, 6.88], [4.18, 2.09, 8.82], [2.09, 4.18, 8.82], [2.09, 2.09, 8.92], [4.18, 2.09, 10.95], [2.09, 0.0, 10.96], [4.18, 4.18, 10.93], [2.09, 2.09, 12.97], [0.0, 2.09, 13.06], [2.09, 0.0, 13.06], [0.0, 0.0, 15.05], [2.09, 2.09, 15.05], [0.0, 2.09, 17.03], [2.09, 0.0, 17.02], [2.09, 2.09, 17.13], [4.18, 2.09, 19.13], [2.09, 4.18, 19.13], [4.18, 0.0, 19.18], [2.1, 2.09, 21.35], [0.0, 2.09, 21.22], [2.09, 0.0, 21.22], [0.01, 4.17, 33.44], [2.1, 4.17, 32.09], [0.01, 4.18, 30.58], [0.01, 2.09, 29.05], [0.01, 4.18, 27.59], [0.01, 2.09, 26.07], [0.01, 4.18, 24.58], [0.01, 2.09, 23.17], [2.1, 2.08, 33.44], [0.01, 2.08, 32.09], [2.1, 2.09, 30.58], [2.1, 4.18, 29.05], [2.1, 2.09, 27.59], [2.1, 4.18, 26.07], [2.1, 2.09, 24.54], [2.1, 0.0, 23.17]], "relaxed_positions_A": [[0.0, 0.0, 6.98], [2.09, 2.09, 6.88], [4.18, 2.09, 8.82], [2.09, 4.18, 8.82], [2.09, 2.09, 8.92], [4.18, 2.09, 10.95], [2.09, 0.0, 10.96], [4.18, 4.18, 10.93], [2.09, 2.09, 12.97], [0.0, 2.09, 13.06], [2.09, 0.0, 13.06], [0.0, 0.0, 15.05], [2.09, 2.09, 15.05], [0.0, 2.09, 17.04], [2.09, -0.0, 17.04], [2.09, 2.09, 17.15], [4.18, 2.09, 19.13], [2.09, 4.18, 19.13], [4.18, -0.0, 19.24], [2.09, 2.09, 21.35], [0.0, 2.09, 21.25], [2.09, -0.0, 21.25], [-0.0, 4.17, 33.46], [2.09, 4.17, 32.1], [0.0, 4.18, 30.6], [0.0, 2.09, 29.06], [0.0, 4.18, 27.63], [0.0, 2.09, 26.09], [0.0, 4.18, 24.63], [0.0, 2.09, 23.2], [2.09, 2.08, 33.46], [0.0, 2.08, 32.1], [2.09, 2.09, 30.6], [2.09, 4.18, 29.06], [2.09, 2.09, 27.62], [2.09, 4.18, 26.09], [2.09, 2.09, 24.56], [2.09, -0.0, 23.2]], "largest_force_eV_per_A": 0.067}, "run_times": ["structure search with the learned potential PET-MAD and D3 (38 atoms): 119 s on 16 vCPUs (AMD EPYC).", "r²SCAN+rVV10 relaxation of a slab in our DFT code, 3 runs (16 to 38 atoms): 25 to 69 s each on 16 vCPUs (AMD EPYC, Intel Xeon).", "r²SCAN+rVV10 single point of a slab in our DFT code, 3 runs (16 to 38 atoms): 10 to 47 s each on 16 vCPUs (AMD EPYC)."]}